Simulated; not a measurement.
{"formula": "C9H11Cl3N6Pt", "space_group": "P2_1/m", "property": "spin–orbit splittings at the band edges", "method": {"name": "r²SCAN with spin–orbit coupling", "program": "dft", "known_error": "In our tests on 11 semiconductors with no atom heavier than tellurium, r²SCAN's split-off energies were typically 5% under the measured ones (in Carrier and Wei, arXiv:cond-mat/0403409), while its gaps are usually too narrow, and its spin splittings have had only one test against measurement (Sakano et al., arXiv:1205.3005)."}, "notes": ["The bands, and so the gap, were made self-consistent with spin–orbit coupling, with no atom moved.", "The crystal has an inversion, which with time reversal keeps every level twofold, so no band's spins are split.", "Coordinates of k are in the reciprocal axes of the conventional cell.", "The remaining notes are on the crystal's structure and ground state.", "In a crystal of molecules, the gap in r²SCAN+rVV10 was typically 35 to 45% narrower than by G₀W₀ in our tests."], "structure": {"cell": {"a": 6.822, "b": 13.351, "c": 7.544, "beta": 94.51}, "sites": [["Pt", "2e", 0.1826, 0.25, 0.4889], ["C", "2e", 0.3298, 0.25, 0.8809], ["C", "2e", 0.5076, 0.25, 0.9841], ["C", "2e", 0.651, 0.25, 0.8622], ["C", "4f", 0.2737, 0.0697, 0.2562], ["C", "4f", 0.4064, 0.5481, 0.6849], ["C", "4f", 0.4313, 0.0096, 0.2162], ["N", "2e", 0.3713, 0.25, 0.7094], ["N", "2e", 0.5671, 0.25, 0.6955], ["N", "4f", 0.3382, 0.1401, 0.3729], ["N", "4f", 0.467, 0.6265, 0.5931], ["H", "2e", 0.1806, 0.25, 0.9181], ["H", "2e", 0.5297, 0.25, 0.127], ["H", "2e", 0.809, 0.25, 0.8837], ["H", "4f", 0.121, 0.0676, 0.2082], ["H", "4f", 0.2546, 0.5248, 0.6701], ["H", "4f", 0.3954, 0.6675, 0.4911], ["H", "4f", 0.4274, 0.5539, 0.1277], ["Cl", "2e", 0.9562, 0.25, 0.2388], ["Cl", "4f", -0.0004, 0.1269, 0.6152]], "relaxed_in": "r²SCAN+rVV10", "starting_structure": "a measured one from the Crystallography Open Database"}, "values": {"r²SCAN_gap_without_the_coupling_eV": 2.7, "r²SCAN_gap_with_the_coupling_eV": 2.73, "valence_top_at": "near k = (0, 0.17, 0.5)", "conduction_bottom_at": "near k = (0.17, 0, −0.33)", "valence_spin_splitting_meV": 0, "valence_spin_splitting_coefficient_α_eV_Å": 0, "conduction_spin_splitting_meV": 0, "conduction_spin_splitting_coefficient_α_eV_Å": 0}, "ground_state": {"method": "r²SCAN+rVV10", "program": "dft", "energy_above_hull_meV_per_atom": 304, "magnetic_order": "none"}, "notes_on_the_results": {"notes": ["Without the coupling, neither edge is a threefold level that lies clear of the other bands, so no split-off energy is given."]}, "run_times": {"this_property": ["r²SCAN single point, 2 runs (60 atoms): 11 s (18 k-points) and 41 s (60 k-points) on 16 vCPUs (Intel Xeon).", "r²SCAN single point with band energies, 2 runs (60 atoms, 18 k-points): 22 s (bands at 16 k-points) and 28 s (bands at 48 k-points) on 16 vCPUs (Intel Xeon).", "r²SCAN+SOC single point with band energies (60 atoms, 18 k-points, with a search for the band edges over many further k-points): 2.4 min on 16 vCPUs (Intel Xeon).", "Together these used 65 vCPU-minutes."]}}